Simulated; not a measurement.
{"formula": "Bi2(SeO3)3", "space_group": "P2_1/c", "property": "electric field gradients and quadrupole couplings", "method": {"name": "r²SCAN", "program": "dft", "known_error": "In our tests on 74 crystals, 83 quadrupole couplings of various elements lay typically 10% from the measured ones, and within 25% four times in five, though small ones can be far off."}, "notes": ["The gradients are for atoms at rest. Vzz is the tensor's principal value of largest size. A coupling is the size of eQVzz/h, for the isotope's tabulated quadrupole moment Q (Stone, IAEA, INDC(NDS)-0833, 2021, and for Bi arXiv:2503.19488). A site's number counts its element's sites in the structure's order. The gradients are calculated with harder PAW data than usual, which can change the gradients at elements other than Bi by about a tenth.", "Spin–orbit coupling is left out, which can move the gradients at and beside Bi. In our tests it moved some heavy elements' by next to nothing, and Bi's in Bi₂Se₃ by over half.", "The remaining notes are on the crystal's structure and ground state.", "With spin–orbit coupling a gap in r²SCAN is usually too narrow, so it needn't be nearer the real one than the gap without."], "caution": "Some of these results are doubtful; see the notes after them.", "structure": {"cell": {"a": 13.543, "b": 4.735, "c": 15.402, "beta": 117.67}, "sites": [["Bi", "4e", 0.1534, 0.1377, 0.3439], ["Bi", "4e", 0.3313, 0.1332, 0.6887], ["Se", "4e", 0.0682, 0.7165, 0.1234], ["Se", "4e", 0.3293, 0.6224, 0.5185], ["Se", "4e", 0.4286, 0.5934, 0.8673], ["O", "4e", 0.0452, 0.6505, 0.7181], ["O", "4e", 0.057, 0.0506, 0.4326], ["O", "4e", 0.1567, 0.0551, 0.6827], ["O", "4e", 0.2131, 0.7039, 0.4109], ["O", "4e", 0.288, 0.6789, 0.6061], ["O", "4e", 0.2976, 0.0359, 0.293], ["O", "4e", 0.3179, 0.2377, 0.0102], ["O", "4e", 0.4127, 0.5573, 0.3395], ["O", "4e", 0.4892, 0.0337, 0.3003]], "relaxed_in": "r²SCAN", "starting_structure": "a measured one from the Crystallography Open Database"}, "values": {"sites": {"Bi1": {"Vzz_1e21_V_per_m2": -11.9, "asymmetry": 0.86, "Vzz_axis": "at 53° to its shortest bond (to O)", "isotope": "209Bi", "quadrupole_coupling_size_MHz": 122, "highest_NQR_line_MHz": 19.0}, "Bi2": {"Vzz_1e21_V_per_m2": -15.3, "asymmetry": 0.1, "Vzz_axis": "at 16° to its shortest bond (to O)", "isotope": "209Bi", "quadrupole_coupling_size_MHz": 156, "highest_NQR_line_MHz": 25.9}, "Se1": {"Vzz_1e21_V_per_m2": -36.6, "asymmetry": 0.25}, "Se2": {"Vzz_1e21_V_per_m2": -35.2, "asymmetry": 0.07}, "Se3": {"Vzz_1e21_V_per_m2": -36.7, "asymmetry": 0.07}, "O1": {"Vzz_1e21_V_per_m2": 13.3, "asymmetry": 0.55, "isotope": "17O", "quadrupole_coupling_size_MHz": 8.21, "highest_NQR_line_MHz": 2.34}, "O2": {"Vzz_1e21_V_per_m2": 13.4, "asymmetry": 0.37, "isotope": "17O", "quadrupole_coupling_size_MHz": 8.29, "highest_NQR_line_MHz": 2.42}, "O3": {"Vzz_1e21_V_per_m2": 12.9, "asymmetry": 0.28, "isotope": "17O", "quadrupole_coupling_size_MHz": 8.0, "highest_NQR_line_MHz": 2.36}, "O4": {"Vzz_1e21_V_per_m2": 13.2, "asymmetry": 0.58, "isotope": "17O", "quadrupole_coupling_size_MHz": 8.17, "highest_NQR_line_MHz": 2.32}, "O5": {"Vzz_1e21_V_per_m2": 13.1, "asymmetry": 0.42, "isotope": "17O", "quadrupole_coupling_size_MHz": 8.14, "highest_NQR_line_MHz": 2.36}, "O6": {"Vzz_1e21_V_per_m2": 13.1, "asymmetry": 0.44, "isotope": "17O", "quadrupole_coupling_size_MHz": 8.14, "highest_NQR_line_MHz": 2.36}, "O7": {"Vzz_1e21_V_per_m2": 13.5, "asymmetry": 0.32, "isotope": "17O", "quadrupole_coupling_size_MHz": 8.33, "highest_NQR_line_MHz": 2.45}, "O8": {"Vzz_1e21_V_per_m2": 13.0, "asymmetry": 0.36, "isotope": "17O", "quadrupole_coupling_size_MHz": 8.07, "highest_NQR_line_MHz": 2.36}, "O9": {"Vzz_1e21_V_per_m2": 13.7, "asymmetry": 0.54, "isotope": "17O", "quadrupole_coupling_size_MHz": 8.49, "highest_NQR_line_MHz": 2.42}}}, "ground_state": {"method": "r²SCAN", "program": "dft", "energy_above_hull_meV_per_atom": 0, "magnetic_order": "none"}, "notes_on_the_results": {"notes": ["By Löwdin's projections, Bi1's p orbital along the axis of Vzz holds 0.52 electrons, and the two across it 0.49 each on average; Bi2's p orbital along the axis of Vzz holds 0.53 electrons, and the two across it 0.49 each on average. These counts move charge from anions to cations, so they compare only between sites with like neighbours, and to about 0.03 electron. In our tests an imbalance of under 0.2 electron followed the gradient poorly.", "Where the asymmetry is near 1, Vzz's sign and axis say little.", "The remaining notes are on the crystal's structure and ground state.", "The ground state's band edges weren't searched for again with spin–orbit coupling, so its gap with that may be too wide.", "Without spin–orbit coupling, a wide gap in r²SCAN of an oxide of Bi is typically within about 10% of the measured edge of absorption."]}, "run_times": {"this_property": ["r²SCAN single point with electric field gradients (56 atoms, 48 k-points, 800 eV cutoff): 1.8 min on 16 vCPUs (AMD EPYC).", "r²SCAN single point (56 atoms, 48 k-points): 59 s on 16 vCPUs (AMD EPYC).", "Together these used 45 vCPU-minutes."]}}